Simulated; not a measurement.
{"formula": "IrAsS", "space_group": "P2_13", "property": "spin–orbit splittings at the band edges", "method": {"name": "r²SCAN with spin–orbit coupling", "program": "dft", "known_error": "In our tests on 11 semiconductors with no atom heavier than tellurium, r²SCAN's split-off energies were typically 5% under the measured ones (in Carrier and Wei, arXiv:cond-mat/0403409), while its gaps are usually too narrow, and its spin splittings have had only one test against measurement (Sakano et al., arXiv:1205.3005)."}, "notes": ["The bands, and so the gap, were made self-consistent with spin–orbit coupling, with no atom moved.", "Coordinates of k are in the reciprocal axes of the conventional cell.", "The remaining notes are on the crystal's structure and ground state.", "The gap in r²SCAN is typically 20 to 30% too narrow, by our tests."], "values": {"r²SCAN_gap_without_the_coupling_eV": 1.9, "r²SCAN_gap_with_the_coupling_eV": 1.8, "valence_top_at": "near k = (0.41, 0.4, 0.01)", "conduction_bottom_at": "Γ", "valence_spin_splitting_meV": 130, "conduction_spin_splitting_meV": 0, "conduction_spin_splitting_coefficient_α_eV_Å": "under 0.05"}, "structure": {"cell": {"a": 5.811}, "sites": [["Ir", "4a", 0.2531, 0.2531, 0.2531], ["As", "4a", 0.6331, 0.6331, 0.6331], ["S", "4a", 0.8628, 0.8628, 0.8628]], "relaxed_in": "r²SCAN", "starting_structure": "a calculated one from the Materials Project"}, "ground_state": {"method": "r²SCAN", "program": "dft", "energy_above_hull_meV_per_atom": 6, "magnetic_order": "none"}, "notes_on_the_results": {"notes": ["Without the coupling, neither edge is a threefold level that lies clear of the other bands, so no split-off energy is given.", "Spins at the valence edge: the band's two branches lie 133 meV apart. The edge lies 0.146 Å⁻¹ from M, where time reversal makes them meet, and 146 meV higher than the band there. That is more than the splitting, so the edge has been moved by something else, and no linear coefficient describes it.", "Spins at the conduction edge: the band's two branches lie within 1 meV of each other. Near Γ they have no splitting that is linear in k, or one with a coefficient under 0.05 eV Å. The fit gives about 0.019, which is too small to be resolved here.", "The remaining notes are on the crystal's structure and ground state.", "The crystal lies 6 meV per atom above another structure of this formula, one built by analogy with a form of IrSbS, in space group Pca2_1."]}, "run_times": {"this_property": ["r²SCAN+SOC single point with band energies (12 atoms, 54 k-points, with a search for the band edges over many further k-points): 62 s on 16 vCPUs (AMD EPYC)."]}}